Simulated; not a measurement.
{"formula": "ScMgPd", "space_group": "P-62m", "property": "orbital make-up of the electronic states", "method": {"name": "r²SCAN, with Löwdin's projections of the states", "program": "our DFT code", "known_error": "In our tests on 61 crystals, our DFT code and VASP agreed within 0.05 eV on a centre and 1 point on a share nine times in ten, but another choice of orbitals often changes a share by 10 to 60% of itself, and typically moves a centre by 0.1 eV, or by 0.3 for an early metal's d and 0.7 for a metal's p."}, "notes": ["Our DFT code projects the states on free atoms' orbitals, made orthogonal by Löwdin's method, and our own script averages over energy, so counts and shares are approximate.", "A shell's centre is the mean energy of the middle 80% of its filled states, over all its element's atoms, and its marks are the means around their 10% and 90% points. Its count includes its share of the bonds, so a formally empty shell has one too.", "Energies are from the Fermi level, and states are counted down to −12 eV, or −17 for Sc 3d. A shell may have gaps between its marks, so its centre is a mean and needn't be a level. Weight in a distant band can pull a mark far out, and the centre too.", "Densities of states are of both spins, and are converged to about 5%, except beside narrow peaks and in dips. Those at the Fermi level are averaged over about 0.1 eV, so beside a steep edge they take in its tail.", "The rest of the states lies in shells that aren't named, such as most elements' outer s, or in no orbital, as between the atoms. Most metals' empty p shells aren't projected on, so their neighbours' counts and shares take in part of that weight.", "The d shell of Sc is wide enough to take in part of the neighbours' states, so its weight in the filled states and at the Fermi level can be too high."], "caution": "The crystal's structure or ground state is in some doubt; see the notes after the results.", "structure": {"cell": {"a": 7.189, "c": 3.854}, "sites": [["Sc", "3f", 0.41, 0, 0], ["Mg", "3g", 0.7474, 0, 0.5], ["Pd", "1a", 0, 0, 0], ["Pd", "2d", "1/3", "2/3", 0.5]], "relaxed_in": "r²SCAN", "starting_structure": "a calculated one from the Open Quantum Materials Database"}, "values": {"filled_shells": {"Sc 3d": {"electrons_per_atom": 1.8, "centre_eV": -1.84, "lower_mark_eV": -4.1, "upper_mark_eV": -0.2}, "Pd 4d": {"electrons_per_atom": 9.5, "centre_eV": -3.61, "lower_mark_eV": -4.2, "upper_mark_eV": -2.9}}, "states_at_the_fermi_level_per_eV_per_atom": 0.83, "mean_states_per_eV_per_atom_in_ranges_from_the_fermi_level": {"−1.5 to 0 eV": 0.46, "−0.3 to 0 eV": 0.64, "0 to 0.3 eV": 0.9, "0 to 1.5 eV": 0.92}, "shares_at_the_fermi_level_percent": {"Sc 3d": 59, "Pd 4d": 5, "the rest": 36}, "states_at_the_fermi_level_per_eV_per_atom_of_its_element": {"Sc 3d": 1.47, "Pd 4d": 0.13}}, "ground_state": {"method": "r²SCAN", "program": "our DFT code", "energy_above_hull_meV_per_atom": 11, "magnetic_order": "none"}, "notes_on_the_results": {"notes": ["Within 1.5 eV of the Fermi level the density of states, per eV and atom and averaged over about 0.1 eV, is highest (1.70) at +1.45 eV. Within 1.5 eV of the Fermi level it is lowest (0.24) at −0.85 eV.", "The remaining notes are on the crystal's structure and ground state.", "Another structure of this formula, one built by analogy with a form of ScPdZn, in space group Cmcm, lies 10 meV per atom below the crystal."]}, "run_times": {"this_property": ["Our DFT code, r²SCAN single point with density of states (9 atoms, 324 k-points, 2,057-point k-mesh for the density of states): 31 s on 16 vCPUs (Intel Xeon)."]}}